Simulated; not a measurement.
{"formula": "Ba3Ta2VO9", "space_group": "P-3m1", "property": "magnetic ground state among collinear orders", "method": {"name": "r²SCAN+U (U = 1 eV on V)", "program": "dft", "known_error": "On oxides and halides with a U in our tests, it told rightly whether a magnet has a net moment or is an antiferromagnet in 158 of 184, missed measured ordered moments by 0.3 μB on average, and gave an order to 10 of 11 that really have none. Its competing phases and elements may have used one too. Put on one zero, their energies agreed within 0.13 meV per atom in nine of ten, but about one magnetic run in fifty ended in another state."}, "notes": ["The moments are spins alone, and a site's is that within a sphere whose radius is about 0.4 of its atom's shortest bond.", "The values with spin–orbit coupling rest on a further run, with no atom moved and the spins started along c. All the others leave it out.", "In our tests on oxides, the gap in r²SCAN with a U missed measured ones by 0.5 eV on average, and was about as often too wide as too narrow."], "caution": "Some of these results are doubtful; see the notes after them.", "structure": {"cell": {"a": 5.782, "c": 7.11}, "sites": [["Ba", "1a", 0, 0, 0], ["Ba", "2d", "1/3", "2/3", 0.3376], ["Ta", "2d", "1/3", "2/3", 0.8248], ["V", "1b", 0, 0, 0.5], ["O", "3e", 0.5, 0, 0], ["O", "6i", 0.1719, 0.8281, 0.6756]], "relaxed_in": "r²SCAN+U (U = 1 eV on V)", "starting_structure": "a calculated one from the Alexandria database"}, "values": {"magnetic_order": "antiferromagnetic", "kind_of_order_is_decided_in_this_method": true, "net_moment_μB_per_formula_unit": 0.0, "site_moments_μB": {"V": [2.1, -2.1]}, "with_spin_orbit": {"sizes_of_spin_moments_μB": {"V": 2.1}}, "without_it_on_the_same_k_points": {"sizes_of_spin_moments_μB": {"V": 2.1}}, "list_of_orders": [{"order": "the ground state's order (spins opposed in 2/3 of the V–V pairs at 5.78 Å and none at 7.12 Å)", "energy_meV_per_magnetic_atom": -37}, {"order": "spins opposed in 2/3 of the V–V pairs at 5.78 Å and all at 7.12 Å", "energy_meV_per_magnetic_atom": -34}, {"order": "spins opposed in none of the V–V pairs at 5.78 Å and all at 7.12 Å", "energy_meV_per_magnetic_atom": -7.4}, {"order": "parallel spins", "energy_meV_per_magnetic_atom": 0}]}, "ground_state": {"method": "r²SCAN+U", "program": "dft", "energy_above_hull_meV_per_atom": 0}, "notes_on_the_results": {"notes": ["By their coarse meshes of k-points, the list's energies can be several meV off.", "Spins are opposed in 2/3 of the V–V pairs at 5.78 Å and in none at 7.11 Å. The spins form alternating (100) layers, 5.0 Å apart.", "This is the lowest state found from five collinear starts. The list's distances and energies, per V, are from rougher runs with fewer k-points, on the structure relaxed from parallel spins. With the two compared states relaxed and with the full k-points, this state lies 38 meV per V below parallel spins. The list leaves out the state without moments, which lies at +2290.", "By our own fit to the orders' energies, the V–V pairs at 5.78 Å favour opposed spins, yet this order has 1/3 of them parallel. So a non-collinear order, which this search leaves out, is likely to be lower."]}}